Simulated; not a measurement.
{"formula": "Y2NiRhAl", "space_group": "Imm2", "property": "relaxed structure and formation energy", "method": {"name": "r²SCAN", "program": "dft", "known_error": "On alloys and other crystals with few anions or none in our tests, it missed measured formation enthalpies by 0.05 eV per atom and volumes by 1.5% on average. Its competing phases and elements may have used any of our builds. Put on one zero, their energies agreed within 0.13 meV per atom in nine of ten, but about one magnetic run in fifty ended in another state."}, "notes": ["A learned potential took the relaxation's first steps, and DFT finished it. No distortion of lower symmetry was looked for, except any that an order of spins or orbitals brings, so the crystal may be unstable against one.", "The hull is built from a list of measured and predicted phases of these elements, in the same method. Most of those were relaxed by a learned potential and then loosely by DFT, which in a few left the potential's cell as it was.", "In our tests the cohesive energies of 22 transition metals missed by 0.4 eV per atom on average, and a compound carries its elements' errors in proportion.", "The states at the Fermi level are averaged over about 0.1 eV.", "The formation energy is relative to hcp Y (ferromagnetic in r²SCAN, unlike the real metal; the moments lower that metal by about 40 meV per Y atom), ferromagnetic fcc Ni, fcc Rh and fcc Al.", "Our list of phases has no other structure of this formula, so none was compared."], "structure": {"cell": {"a": 4.147, "b": 8.405, "c": 5.562}, "sites": [["Y", "4d", 0, 0.2985, 0], ["Ni", "2a", 0, 0, 0.2515], ["Rh", "2a", 0, 0, 0.7286], ["Al", "2b", 0, 0.5, 0.5045]], "relaxed_in": "r²SCAN", "before_relaxation": {"source": "a calculated one from the Open Quantum Materials Database", "space_group": "Imm2", "cell": {"a": 4.15, "b": 8.475, "c": 5.627}, "sites": [["Y", "4d", 0, 0.2993, 0], ["Ni", "2a", 0, 0, 0.2556], ["Rh", "2a", 0, 0, 0.7326], ["Al", "2b", 0, 0.5, 0.5054]]}}, "values": {"formation_energy_eV_per_atom": -0.726, "energy_above_hull_meV_per_atom": 5, "cohesive_energy_eV_per_atom": 5.11, "band_gap_eV": 0.0, "states_at_fermi_level_per_eV_per_atom": 0.76, "unenhanced_sommerfeld_coefficient_mJ_per_K2_per_mol_of_atoms": 1.8, "density_g_per_cm3": 6.28, "volume_Å3_per_atom": 19.38, "magnetic_order": "none", "dimensions_of_bonding": 3, "is_polar": true, "nearest_neighbours_Å": {"Ni–Al": 2.49, "Rh–Al": 2.58, "Y–Ni": 2.87}, "neighbours": {"Y": "3 Ni (1 at 2.87 and 2 at 3.01 Å), 3 Rh (1 at 2.93 and 2 at 2.96 Å), 4 Al (1 at 3.23, 2 at 3.25 and 1 at 3.28 Å) and 5 Y (1 at 3.39 and 4 at 3.56 Å)", "Ni": "2 Al at 2.49 Å, 2 Rh at 2.65 and 2.91 Å and 6 Y (2 at 2.87 and 4 at 3.01 Å)", "Rh": "2 Al at 2.58 Å, 2 Ni at 2.65 and 2.91 Å and 6 Y (2 at 2.93 and 4 at 2.96 Å)", "Al": "2 Ni at 2.49 Å, 2 Rh at 2.58 Å and 8 Y (2 at 3.23, 4 at 3.25 and 2 at 3.28 Å) [icosahedron]"}, "lowest_mixture_of_other_formulas": [{"formula": "Y2Ni2Al", "space_group": "Immm", "share_of_atoms": 0.5, "formation_energy_eV_per_atom": -0.519, "structure_is_from": "the Materials Project"}, {"formula": "Y2Rh2Al", "space_group": "Immm", "share_of_atoms": 0.5, "formation_energy_eV_per_atom": -0.943, "structure_is_from": "Alexandria"}], "energy_above_that_mixture_meV_per_atom": 5}, "notes_on_the_results": {"notes": ["The relaxed crystal is itself among the listed phases, one from OQMD.", "No lower state came from starting with parallel or opposed spins."]}, "run_times": {"relaxation_and_ground_state": ["The learned potential PET-OMat, first guess at the structure, which DFT may not use (5 atoms): 9 s on 4 vCPUs (AMD EPYC).", "r²SCAN single point, 8 runs: from 10 s (5 atoms, 432 k-points, light settings) to 39 s (10 atoms, 216 k-points, spin-polarised, light settings) on 4 vCPUs (AMD EPYC), summing to 2.4 min.", "r²SCAN single point, 3 runs (10 atoms, spin-polarised, light settings): from 16 s (216 k-points) to 19 s (288 k-points) on 16 vCPUs (AMD EPYC), summing to 54 s.", "r²SCAN relaxation (5 atoms, 576 k-points, 6 steps): 11 s on 16 vCPUs (AMD EPYC).", "r²SCAN single point with band energies (5 atoms, 576 k-points, bands at 331 k-points): 27 s on 4 vCPUs (AMD EPYC).", "Together these used 29 vCPU-minutes."]}}